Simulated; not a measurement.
{"formula": "LaLuO3", "space_group": "Pnma", "property": "point defect", "of": {"defect": "Zr on Lu's site"}, "method": {"name": "r²SCAN supercell at one k-point, searched from several starting structures in PBEsol, corrected for its size, and set against HSE06's band edges", "program": "VASP 6.6.1, with our DFT code for the band edges and the permittivity, and pydefect 0.10.1 for the correction", "known_error": "Twenty donors' levels were 0.15 eV from measured ones on average, but the seven deeper than 0.1 eV were 0.4 off and the worst 1.4; formation energies were 0.5 eV off for Schottky and Frenkel pairs, nearly all in halides, and a like calculation of neutral oxygen vacancies was 0.8 eV off."}, "notes": ["Charges from +1 to −3 were calculated, in a supercell of 80 atoms whose images lie 11.6 Å apart. There, at one mean-value k-point, away from Γ, VASP relaxed 23 defect structures with PBEsol, and then, with r²SCAN, the best at each charge that the defect held. A relaxation stops, often at its first step in the second functional, once it is predicted to gain under 4 meV more in the first or 8 meV in the second, and that gain is counted. One that runs out of steps may have up to 50 meV left. The size correction (after Kumagai and Oba) uses a static permittivity of 27 to 39 by axis.", "Each charge's spin was chosen at a k-point that splits degenerate levels, and in PBEsol unless another came close there, so a higher one may be the true one. Only the nearest neighbours are listed, so longer bonds may be left out. HSE06 often makes so wide a gap too narrow, by a few tenths of an eV or, in the widest, by over 2 eV, so levels may lie further from one edge or both than is given, and one just inside the true gap may be missed. The edges' error also passes into the formation energies of charged states, and of those with a shallow or localised carrier.", "The remaining notes are on the crystal's structure and ground state.", "The gap in r²SCAN is typically 20 to 30% too narrow, by our tests."], "structure": {"cell": {"a": 6.009, "b": 8.373, "c": 5.818}, "sites": [["La", "4c", 0.0491, 0.25, 0.4856], ["Lu", "4a", 0, 0, 0], ["O", "4c", 0.4498, 0.25, 0.62], ["O", "8d", 0.1963, 0.5637, 0.6947]], "relaxed_in": "r²SCAN", "starting_structure": "a calculated one from the Materials Project"}, "values": {"host_band_gap_eV": 6.36, "stable_charges": [1, 0, -2, -3], "further_charges_may_be_stable": true, "transition_levels": [{"charges": "+1/0", "above_valence_band_eV": 5.1, "below_conduction_band_eV": 1.26}, {"charges": "0/-2", "above_valence_band_eV": 5.37, "below_conduction_band_eV": 0.99}, {"charges": "-2/-3", "above_valence_band_eV": 5.55, "below_conduction_band_eV": 0.81}], "formation_energy_with_fermi_level_at_valence_band_top_eV": {"+1": -4.33, "0": 0.78, "-1": 6.16, "-2": 11.52, "-3": 17.08}, "formation_energy_with_fermi_level_in_mid_gap_eV": -1.15, "growth_for_these_energies": {"favours_the_defect": "most", "chemical_potentials_from_elements_at_0_K_eV": {"Zr": -0.09, "Lu": -1.01}, "in_equilibrium_with": ["solid La₂O₃ from the Materials Project", "solid Zr₃O from the Materials Project", "solid La₂Zr₂O₇ from the Materials Project"]}, "unpaired_electrons": {"+1": 0, "0": 1, "-2": 1, "-3": null}, "capture_of_a_carrier": {"charge_before": 0, "captures": "hole", "zero_phonon_line_eV": 5.1, "relaxation_energy_eV": 0.89, "mean_phonon_energy_meV": 64, "huang_rhys_factor": 14.0, "classical_barrier_to_nonradiative_capture_eV": 4.99, "emission_peak_if_radiative_eV": 4.21, "emission_width_at_300_K_eV": 0.61}}, "ground_state": {"method": "r²SCAN", "program": "our DFT code", "energy_above_hull_meV_per_atom": 0, "magnetic_order": "none"}, "notes_on_the_results": {"notes": ["Aligned by the mean electrostatic potential, HSE06's valence-band top lies 0.96 eV below r²SCAN's, and its conduction-band bottom 0.70 eV above r²SCAN's, whose gap is 4.70 eV with the supercell's settings. Unless it is said below, a deep level stays put while those edges move, so its depth changes by that edge's shift.", "The level (0/−2) takes more than one electron at once, but there the charge −1 lies 0.01 eV higher, so near that a negative U isn't shown.", "At a charge of +1, it has 6 O at 2.12 Å, where Lu had 6 O at 2.20 to 2.23 Å. At a charge of 0, with one unpaired electron and 60% of the atoms' spin on one Zr, it has 6 O at 2.17 Å, where Lu had 6 O at 2.20 to 2.23 Å. At a charge of −2, with one unpaired electron and 48% of the atoms' spin on one Zr, it has 6 O at 2.21 to 2.46 Å, where Lu had 6 O at 2.20 to 2.23 Å, and lies 0.4 Å off the site, and one O atom has moved 1.1 Å off its site. At a charge of −3, it has 6 O at 2.21 to 2.54 Å, where Lu had 6 O at 2.20 to 2.23 Å, and lies 0.4 Å off the site, and one O atom has moved 1.2 Å off its site.", "At a charge of 0 the defect can capture a hole from the valence-band top, which frees 5.10 eV. The atoms then move, by 2.5 amu^½ Å in mass-weighted distance, and give 0.89 eV to phonons, so the emission peaks at 4.21 eV. Of that relaxation, 0.36 eV is the correction for the cell's size, mostly for the ions' polarisation beyond it. The motion and its forces are only those within the cell. By the forces that set off that motion, the phonons' mean energy is 64 meV, and so the Huang–Rhys factor is 14. That makes the band 0.56 eV wide at half its height in the cold, and 0.61 eV at 300 K. The two states' parabolas cross 5.0 eV up, which is the classical barrier to capture without light. Any error in HSE06's gap passes into these energies. Stiff modes rule the phonons' mean energy, so the Huang–Rhys factor is a lower bound. In our tests in GaN, this method's emission peaks were 0.15 to 0.9 eV too low.", "Where Zr has a partly filled d or f shell, its levels are less sure, since r²SCAN misplaces such a shell. The spin isn't settled, since with two unpaired electrons the charge of −3 lies only about 0.01 eV higher than with none. Much of the conduction-band bottom lies on La, whose 4f levels r²SCAN misplaces, so the defect's levels are less sure than usual.", "O₂ is taken as no richer than at 1000 K and 1 bar, and all else is at 0 K. With the Fermi level less than 4.33 eV above the valence-band top, or less than 0.67 eV below the conduction-band bottom, its energy is below zero, so it would form until it had pushed the Fermi level back."]}, "run_times": {"this_property": ["Our DFT code, r²SCAN single point (20 atoms, 36 k-points): 9 s on 4 vCPUs (Intel Xeon 6975P-C).", "Our DFT code, HSE06 single point with band energies (20 atoms, 24 k-points, bands at 1 k-point): 79 s on 16 vCPUs (AMD EPYC).", "Our DFT code, r²SCAN single point with band energies (20 atoms, 64 k-points, bands at 4 k-points): 56 s on 4 vCPUs (Intel Xeon).", "Our DFT code, r²SCAN DFPT Γ-point phonons, permittivity and Born charges with their ground state (20 atoms, 36 k-points, further k-points of its own for the field's response): 2.8 min on 4 vCPUs (Intel Xeon 6975P-C).", "pydefect, finite-size charge corrections, 27 runs: 2 to 6 s each on 4 vCPUs, summing to 71 s.", "Its runs, timed or not, include those on the perfect crystal, and any on an element, but not those behind its hull of competing phases."]}}